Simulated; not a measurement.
{"title": "PH₃(g) + H* → PH₂* + H₂(g), at a surface Si atom on H-covered Si(001)-2×1, strained by +3.0% in its plane", "sort": "exchange with a surface group", "process": "epitaxy on Si from the vapour, or its doping, pretreatment or contamination", "equation": "PH₃(g) + H* → PH₂* + H₂(g)", "surface": "H-covered Si(001)-2×1, strained by +3.0% in its plane: rows of dimers, eight to a cell. Each dangling bond bears H. The site is a surface Si atom. In the equation, * marks a group on the surface.", "molecules": ["phosphine"], "series": [{"series": "exchange with a surface group, as the strain changes (reaction: PH₃(g) + H* → PH₂* + H₂(g); crystal: Si; face: (001)-2×1; cover of the other sites: H; at a surface Si atom)", "what_changes": "the strain", "here": "strained by +3.0% in its plane"}, {"series": "exchange with a surface group, as the reaction changes (crystal: Si; face: (001)-2×1; cover of the other sites: H; strain: strained by +3.0% in its plane; at a surface Si atom)", "what_changes": "the reaction", "here": "PH₃(g) + H* → PH₂* + H₂(g)"}], "method": {"slab": "The slab has 7 atomic layers, and was built, before its strain, at the bulk's r²SCAN+rVV10 lattice constants. Its lowest two layers are held, as is the underside's ending of H. The top's reconstruction and cover were chosen, and weren't tested against others. For this record DFT relaxed all but the 64 held atoms of the slab's 160 (Si₁₁₂H₄₈), in a periodic cell of 15.84 by 15.84 Å at 90° (2.51 nm²) that is 25 Å high.", "dft": "Plane-wave PAW DFT in our DFT code, with a cutoff of 510 eV (around which the plane waves fade out), the single k-point (0.25, 0.25), Gaussian smearing of 0.02 eV and a dipole correction. Each gas is one molecule in a box, at the same cutoff. Structures were converged on r²SCAN+rVV10's own forces, to 0.03 eV/Å unless a doubt says otherwise, by our optimiser, in which a learned potential only chooses the next point. Each energy is then a single point with a search for lower electronic states, magnetic ones included. The values in HSE06-D3(BJ), rev-vdW-DF2, RPBE and ωB97M-V are such single points on r²SCAN+rVV10's structures, and not those methods' own minima or saddles. RPBE has no dispersion term, so can put a state that dispersion binds, as it does a large adsorbed molecule, far too high.", "search": "Paths were searched with the potential PET-MAD (PET-MAD-S 1.6, learned from r²SCAN without spin), with D3(BJ) added. From 1 choice of reacting atoms it relaxed 112 poses with the bonds half made, tried to climb from 20 of them to saddles, and drove the bonds from 10 other starts, and found 22 paths, repeats included. 5 of the lowest paths were then tried in DFT. The record gives one that runs downhill from the gas if there is one, and otherwise the lowest, preferring those without side reactions. Each saddle has a negative curvature in DFT, and was followed down on both sides. A lower path, or another reaction altogether, may exist. Any barrier between the gas and the path's start wasn't searched for in DFT.", "clusters": "A value “on a cluster” is the slab's in ωB97M-V, plus the named method's less ωB97M-V's on H13PSi4, which is cut from each structure around the reacting atoms, with H on its 8 cut bonds. A gas is its own cluster. Those runs are our DFT code's, all-electron and scalar-relativistic, with the functionals in x2c-TZVPPall with added diffuse functions, and with no counterpoise correction. CCSD(T) is on restricted Hartree–Fock orbitals, with a frozen core and frozen natural orbitals, in x2c-TZVPPall, and MP2 adds the step to x2c-QZVPPall with diffuse functions, without extrapolating. Whatever the cluster leaves out, such as most of a molecule's binding by dispersion, stays the hybrid's. As a test of the cut, the change from r²SCAN+rVV10 to ωB97M-V in the barrier differs by 0.06 eV between cluster and slab, or 3% of that value.", "zero_point_terms": "They are harmonic, from the vibrations of 10 atoms at and around the reacting bonds, with all the others held. Each is for r²SCAN+rVV10's own states, and needn't suit a method whose value is between others.", "warnings": "The optimiser's points go through the program's interface for dynamics, which can warn of a trajectory's energy whenever the search jumps to an unrelated structure. A real change of electronic state at a given structure shows against its single point, and is then listed as a doubt."}, "known_errors": ["This sort of step hasn't been checked against measurements. Where 17 of our saddles' energies from the gas were set against experiments, mostly for small molecules on silicon and metals, r²SCAN+rVV10 was off by 0.38 eV on average (70% of their mean size), and too low in 16. On the same structures the error was 0.30 eV (55%) in rev-vdW-DF2, 0.28 eV (51%) in RPBE.", "In 94 random steps of this kind, a second search with two to four times the tries found a path more than 0.1 eV lower, or one with no barrier, in 6, where barriers averaged 1.0 eV. Six slower ones hadn't ended, and neither search can find a mechanism that wasn't among its routes.", "On our structures, mostly of non-metals, VASP's single points repeated 133 of r²SCAN+rVV10's barriers to 0.008 eV on average (1% of their mean size), and 159 reaction energies to 0.012 eV (1%). A finer k-mesh moved such values by under 0.01 eV on average (under 1%), and by 0.17 eV at most.", "Energies are electronic ones, extrapolated to no smearing, with no zero-point, thermal or entropy terms and no spin–orbit coupling. They hold for this slab and coverage, and the slab's size wasn't varied for this case."], "reacting_bonds": {"site_and_mechanism": "the two bonds swap partners", "bonds_to_form": ["P161–Si11", "H162–H159"], "bonds_to_break": ["P161–H162", "Si11–H159"]}, "outcome": "One saddle was found on the path.", "values": [{"quantity": "barrier", "definition": "The energy of the saddle less that of the path's start.", "eV": {"r²SCAN+rVV10": 2.15, "CCSD(T) on a cluster": 2.6, "HSE06-D3(BJ)": 2.19, "rev-vdW-DF2": 2.07, "RPBE": 2.09, "ωB97M-V": 2.63}, "agreement": "The slab's 4 methods with dispersion span 0.56 eV, or 26% of r²SCAN+rVV10's value.", "zero_point_term_to_add_eV": {"r²SCAN+rVV10": -0.1}}, {"quantity": "saddle's energy from the gas", "definition": "The energy of the saddle less that of the reactants apart. It's negative where the saddle lies below the gas's level.", "eV": {"r²SCAN+rVV10": 1.91, "CCSD(T) on a cluster": 2.29, "HSE06-D3(BJ)": 1.84, "rev-vdW-DF2": 1.83, "RPBE": 2.28, "ωB97M-V": 2.3}, "agreement": "The slab's 4 methods with dispersion agree on the sign, and span 0.47 eV, or 25% of r²SCAN+rVV10's value. RPBE, without dispersion, has the same sign as r²SCAN+rVV10.", "zero_point_term_to_add_eV": {"r²SCAN+rVV10": -0.05}}, {"quantity": "reverse barrier", "definition": "The energy of the saddle less that of the path's end.", "eV": {"r²SCAN+rVV10": 2.2, "CCSD(T) on a cluster": 2.56, "HSE06-D3(BJ)": 2.24, "rev-vdW-DF2": 2.17, "RPBE": 2.34, "ωB97M-V": 2.54}, "agreement": "The slab's 4 methods with dispersion span 0.37 eV, or 17% of r²SCAN+rVV10's value.", "zero_point_term_to_add_eV": {"r²SCAN+rVV10": 0.0}}, {"quantity": "largest rise", "definition": "Each method's own largest rise from one state to a later one, between the reactants and the products, among the states that it calculated. In r²SCAN+rVV10 it's from the path's start to the saddle.", "eV": {"r²SCAN+rVV10": 2.15, "CCSD(T) on a cluster": 2.6, "HSE06-D3(BJ)": 2.19, "rev-vdW-DF2": 2.07, "RPBE": 2.28, "ωB97M-V": 2.63}, "agreement": "The slab's 4 methods with dispersion span 0.56 eV, or 26% of r²SCAN+rVV10's value.", "zero_point_term_to_add_eV": {"r²SCAN+rVV10": -0.1}}, {"quantity": "adsorption energy", "definition": "The energy of the path's start less that of the reactants apart. It's negative where the gas binds, before it reacts. Only places near the reacting sites were searched.", "eV": {"r²SCAN+rVV10": -0.24, "CCSD(T) on a cluster": -0.32, "HSE06-D3(BJ)": -0.35, "rev-vdW-DF2": -0.25, "RPBE": 0.19, "ωB97M-V": -0.33}, "agreement": "The slab's 4 methods with dispersion agree on the sign, and span 0.11 eV, or 46% of r²SCAN+rVV10's value. RPBE, without dispersion, has the opposite sign to r²SCAN+rVV10.", "zero_point_term_to_add_eV": {"r²SCAN+rVV10": 0.05}}, {"quantity": "reaction energy", "definition": "The energy of the products apart less that of the reactants apart. It's negative where the step releases energy. The surface after was relaxed from this path's end, and may not be in its lowest form.", "eV": {"r²SCAN+rVV10": -0.27, "CCSD(T) on a cluster": -0.23, "HSE06-D3(BJ)": -0.34, "rev-vdW-DF2": -0.3, "RPBE": -0.06, "ωB97M-V": -0.2}, "agreement": "The slab's 4 methods with dispersion agree on the sign, and span 0.14 eV, or 52% of r²SCAN+rVV10's value. RPBE, without dispersion, has the same sign as r²SCAN+rVV10.", "zero_point_term_to_add_eV": {"r²SCAN+rVV10": -0.1}}, {"quantity": "reaction energy before anything leaves", "definition": "The energy of the path's end less that of the reactants apart.", "eV": {"r²SCAN+rVV10": -0.29, "CCSD(T) on a cluster": -0.27, "HSE06-D3(BJ)": -0.39, "rev-vdW-DF2": -0.34, "RPBE": -0.06, "ωB97M-V": -0.24}, "agreement": "The slab's 4 methods with dispersion agree on the sign, and span 0.15 eV, or 52% of r²SCAN+rVV10's value. RPBE, without dispersion, has the same sign as r²SCAN+rVV10.", "zero_point_term_to_add_eV": {"r²SCAN+rVV10": -0.05}}, {"quantity": "desorption energy of what leaves", "definition": "The energy of the products apart less that of the path's end. It includes the surface's relaxation afterwards, and no barrier to it was searched for.", "eV": {"r²SCAN+rVV10": 0.02, "CCSD(T) on a cluster": 0.04, "HSE06-D3(BJ)": 0.06, "rev-vdW-DF2": 0.04, "RPBE": -0.01, "ωB97M-V": 0.04}, "agreement": "The slab's 4 methods with dispersion agree on the sign, and span 0.04 eV.", "zero_point_term_to_add_eV": {"r²SCAN+rVV10": -0.05}}], "rate_constants": {"about": "log₁₀ of rates in s⁻¹ over one saddle at one site, by harmonic transition-state theory. Each takes its method's energies, and r²SCAN+rVV10's quantum vibrations of the atoms that the zero-point terms cover, with those under 50 cm⁻¹ raised to that. The spread is that of the methods with dispersion. It isn't the whole error, since tunnelling, other paths, anharmonic motion and the other atoms' entropy are left out. None is given where a barrier is too low for the theory, or from a molecule that the method binds by under 3kT. They haven't been checked against measurements, and aren't rates of growth or etching.", "tables": [{"of": "From the gas over the saddle. It's for a free site and an ideal gas at 1 Torr, and holds while adsorbed molecules mostly desorb again. None is given where they would mostly fill the site.", "rates": [{"celsius": 400, "log10_per_second": {"r²SCAN+rVV10": -11.3, "CCSD(T) on a cluster": -14.1, "HSE06-D3(BJ)": -10.8, "rev-vdW-DF2": -10.7, "RPBE": -14.1, "ωB97M-V": -14.2}, "spread_in_decades": 3.5}, {"celsius": 600, "log10_per_second": {"r²SCAN+rVV10": -7.9, "CCSD(T) on a cluster": -10.1, "HSE06-D3(BJ)": -7.6, "rev-vdW-DF2": -7.5, "RPBE": -10.1, "ωB97M-V": -10.2}, "spread_in_decades": 2.7}, {"celsius": 800, "log10_per_second": {"r²SCAN+rVV10": -5.8, "CCSD(T) on a cluster": -7.6, "HSE06-D3(BJ)": -5.5, "rev-vdW-DF2": -5.4, "RPBE": -7.5, "ωB97M-V": -7.6}, "spread_in_decades": 2.2}, {"celsius": 1000, "log10_per_second": {"r²SCAN+rVV10": -4.3, "CCSD(T) on a cluster": -5.8, "HSE06-D3(BJ)": -4.0, "rev-vdW-DF2": -4.0, "RPBE": -5.8, "ωB97M-V": -5.9}, "spread_in_decades": 1.9}]}, {"of": "From the path's start over the saddle. The molecule can desorb instead, so this doesn't rank gases by how readily they react.", "rates": [{"celsius": 400, "log10_per_second": {"r²SCAN+rVV10": -3.4, "CCSD(T) on a cluster": -6.8, "HSE06-D3(BJ)": -3.7, "rev-vdW-DF2": -2.8, "RPBE": null, "ωB97M-V": -7.0}, "spread_in_decades": 4.2}, {"celsius": 600, "log10_per_second": {"r²SCAN+rVV10": null, "CCSD(T) on a cluster": -2.5, "HSE06-D3(BJ)": -0.1, "rev-vdW-DF2": null, "RPBE": null, "ωB97M-V": -2.6}}, {"celsius": 800, "log10_per_second": {"r²SCAN+rVV10": null, "CCSD(T) on a cluster": null, "HSE06-D3(BJ)": 2.2, "rev-vdW-DF2": null, "RPBE": null, "ωB97M-V": 0.1}}]}]}, "states": {"about": "All of these are r²SCAN+rVV10's, unless a key names another method. An atom's number is its place in the cell, and a bonded neighbour is any atom within about 1.3 times the sum of the covalent radii, which at a saddle can be a mere contact. Energies count from the surface before the step, with any arriving gas far away. An imaginary wavenumber is from DFT's curvature along a direction that the optimiser's model gave, so its size is a lower limit. Stiff vibrations are the harmonic ones above 1300 cm⁻¹, of the atoms around the reacting bonds alone. Bader's charges are left out where their basins were doubtful, and on a slab with covalent bonds between like atoms, where their signs can mislead. Löwdin's are on another scale, and are too positive by the electrons that their orbitals miss, as their mean shows. A slab's gap and edges are those of the whole thin slab at its k-points, surface states and underside included, so they aren't the material's own. Those points omit Γ, so they can overstate even the slab's gap, and serve only to compare states. Where a molecule has no bound empty level, its LUMO is a state of its box. The dipole is the whole cell's, and is positive where its positive end is on top.", "in_order": [{"state": "the surface before the step", "is": "a minimum", "lengths_Å": {"Si11–H159": 1.49}, "stiff_vibrations_per_cm": [2149, 2157], "bonded_neighbours_Å": {"Si11": "H159 1.49, Si23 2.39, Si27 2.39, Si12 2.42", "H159": "Si11 1.49"}, "loewdin_charges_e": {"Si11": 0.15, "H159": -0.04, "mean of all atoms": 0.04}, "gap_eV": {"r²SCAN+rVV10": 1.64, "HSE06-D3(BJ)": 2.09}, "band_edges_from_the_vacuum_eV": {"r²SCAN+rVV10": {"highest_filled": -5.43, "lowest_empty": -3.79}, "HSE06-D3(BJ)": {"highest_filled": -5.67, "lowest_empty": -3.58}}, "dipole_e_Å": 0.14}, {"state": "the arriving gas", "is": "a molecule of PH₃", "lengths_Å": {"P161–H162": 1.42}, "stiff_vibrations_per_cm": [2395, 2403, 2405], "bonded_neighbours_Å": {"P161": "H162 1.42, H163 1.42, H164 1.42", "H162": "P161 1.42"}, "loewdin_charges_e": {"P161": 0.06, "H162": 0.04, "mean of all atoms": 0.05}, "homo_lumo_gap_eV": {"r²SCAN+rVV10": 6.77, "HSE06-D3(BJ)": 6.92}}, {"state": "the path's start", "is": "a minimum", "energy_eV": -0.24, "lengths_Å": {"P161–Si11": 3.83, "H162–H159": 2.65, "P161–H162": 1.42, "Si11–H159": 1.49}, "stiff_vibrations_per_cm": [2149, 2157, 2392, 2401, 2412], "bonded_neighbours_Å": {"Si11": "H159 1.49, Si23 2.39, Si27 2.39, Si12 2.42", "H159": "Si11 1.49", "P161": "H162 1.42, H163 1.42, H164 1.42", "H162": "P161 1.42"}, "loewdin_charges_e": {"Si11": 0.15, "H159": -0.06, "P161": 0.06, "H162": 0.04, "mean of all atoms": 0.04}, "gap_eV": {"r²SCAN+rVV10": 1.64, "HSE06-D3(BJ)": 2.09}, "dipole_e_Å": 0.25}, {"state": "the saddle", "is": "a saddle", "energy_eV": 1.91, "lengths_Å": {"P161–Si11": 2.33, "H162–H159": 1.28, "P161–H162": 1.53, "Si11–H159": 1.81}, "angles_deg": {"H162–P161–Si11": 80, "H159–Si11–P161": 62, "P161–H162–H159": 101, "Si11–H159–H162": 111}, "imaginary_wavenumber_per_cm": 1370, "stiff_vibrations_per_cm": [1842, 2145, 2147, 2440], "bonded_neighbours_Å": {"Si11": "H159 1.81, P161 2.33, Si27 2.38, Si12 2.44, Si23 2.45", "H159": "Si11 1.81", "P161": "H164 1.41, H163 1.45, H162 1.53, Si11 2.33", "H162": "P161 1.53"}, "loewdin_charges_e": {"Si11": 0.17, "H159": -0.14, "P161": 0.23, "H162": 0.1, "mean of all atoms": 0.04}, "gap_eV": {"r²SCAN+rVV10": 1.57, "HSE06-D3(BJ)": 2.01}, "dipole_e_Å": 0.37}, {"state": "the path's end", "is": "a minimum", "energy_eV": -0.29, "lengths_Å": {"P161–Si11": 2.27, "H162–H159": 0.74, "P161–H162": 3.34, "Si11–H159": 4.86}, "stiff_vibrations_per_cm": [2151, 2360, 2372, 4407], "bonded_neighbours_Å": {"Si11": "P161 2.27, Si23 2.39, Si27 2.39, Si12 2.43", "H159": "H162 0.74", "P161": "H164 1.42, H163 1.42, Si11 2.27", "H162": "H159 0.74"}, "loewdin_charges_e": {"Si11": 0.14, "H159": 0.03, "P161": -0.01, "H162": 0.03, "mean of all atoms": 0.04}, "gap_eV": {"r²SCAN+rVV10": 1.63, "HSE06-D3(BJ)": 2.09}, "dipole_e_Å": 0.1}, {"state": "the surface after the step", "is": "a minimum", "lengths_Å": {"P161–Si11": 2.27}, "stiff_vibrations_per_cm": [2147, 2358, 2373], "bonded_neighbours_Å": {"Si11": "P161 2.27, Si27 2.39, Si23 2.39, Si12 2.42", "P161": "H164 1.42, H163 1.42, Si11 2.27"}, "loewdin_charges_e": {"Si11": 0.14, "P161": -0.01, "mean of all atoms": 0.04}, "gap_eV": {"r²SCAN+rVV10": 1.63, "HSE06-D3(BJ)": 2.09}, "band_edges_from_the_vacuum_eV": {"r²SCAN+rVV10": {"highest_filled": -5.45, "lowest_empty": -3.82}, "HSE06-D3(BJ)": {"highest_filled": -5.7, "lowest_empty": -3.61}}, "dipole_e_Å": 0.1}, {"state": "the leaving gas", "is": "a molecule of H₂", "lengths_Å": {"H162–H159": 0.74}, "stiff_vibrations_per_cm": [4430], "bonded_neighbours_Å": {"H159": "H162 0.74", "H162": "H159 0.74"}, "loewdin_charges_e": {"H159": 0.04, "H162": 0.04, "mean of all atoms": 0.04}, "homo_lumo_gap_eV": {"r²SCAN+rVV10": 10.91, "HSE06-D3(BJ)": 11.48}}]}, "structures": {"about": "Positions in Å of the reacting groups and the atoms that hold them, with the vacuum along +z. The slab is periodic in its plane, so two bonded atoms may be printed a cell apart. The minima and saddles are r²SCAN+rVV10's.", "the path's start": "Si11 8.71 7.92 14.77; Si12 11.13 7.92 14.76; Si23 8.05 5.94 13.62; Si27 8.05 9.90 13.60; H159 8.27 7.95 16.19; P161 5.94 6.30 16.84; H162 5.93 7.60 17.39; H163 4.90 5.83 17.69; H164 6.98 5.84 17.69", "the saddle": "Si11 8.69 8.01 14.82; Si12 11.12 7.88 14.77; Si23 8.07 5.98 13.61; Si27 8.02 9.93 13.58; H159 8.97 9.13 16.21; P161 7.24 7.90 16.64; H162 7.93 9.24 16.93; H163 6.06 7.09 16.93; H164 8.09 7.23 17.54", "the path's end": "Si11 8.68 7.91 14.77; Si12 11.10 7.92 14.77; Si23 8.05 5.94 13.58; Si27 8.05 9.90 13.59; H159 11.01 10.25 18.33; P161 7.96 8.06 16.93; H162 10.31 10.03 18.26; H163 6.61 7.75 16.61; H164 8.28 6.71 17.25"}, "run_times": ["relaxations with the learned potential PET-MAD and D3(BJ) (160 atoms): 37 s on 8 vCPUs (AMD EPYC).", "search for the step's paths with the learned potential PET-MAD and D3(BJ) (164 atoms): 2,291 s on 16 vCPUs (AMD EPYC).", "r²SCAN+rVV10 relaxation in our DFT code, with the learned potential PET-MAD choosing the steps, 5 runs (160 to 164 atoms): 64 to 184 s each on 16 vCPUs (AMD EPYC, Intel Xeon).", "r²SCAN+rVV10 single point in our DFT code, with a search for lower electronic states, 8 runs (160 to 164 atoms): 127 to 322 s each on 16 vCPUs (AMD EPYC, Intel Xeon).", "r²SCAN+rVV10 relaxation of a molecule in our DFT code, with the learned potential PET-MAD choosing the steps, 3 runs (2 to 4 atoms): 12 to 22 s each on 8 vCPUs (AMD EPYC, Intel Xeon).", "r²SCAN+rVV10 single point of a molecule in our DFT code, with a search for lower electronic states, 2 runs (2 to 4 atoms): 16 to 35 s each on 8 vCPUs (AMD EPYC, Intel Xeon).", "r²SCAN+rVV10 search for saddles and their ends in our DFT code, with the learned potential PET-MAD choosing the steps (164 atoms): 2,561 s on 16 vCPUs (AMD EPYC).", "rev-vdW-DF2 single point of a molecule in our DFT code, with a search for lower electronic states, 2 runs (2 to 4 atoms): 9 to 16 s each on 8 vCPUs (AMD EPYC, Intel Xeon).", "RPBE single point of a molecule in our DFT code, with a search for lower electronic states, 2 runs (2 to 4 atoms): 6 to 11 s each on 8 vCPUs (AMD EPYC, Intel Xeon).", "HSE06-D3(BJ) single point of a molecule in our DFT code, with a search for lower electronic states, 2 runs (2 to 4 atoms): 10 to 17 s each on 8 vCPUs (AMD EPYC, Intel Xeon).", "ωB97M-V single point of a molecule in our DFT code, with a search for lower electronic states, 2 runs (2 to 4 atoms): 29 to 57 s each on 8 vCPUs (AMD EPYC, Intel Xeon).", "rev-vdW-DF2 single point in our DFT code, with a search for lower electronic states (160 atoms): 88 s on 16 vCPUs (AMD EPYC).", "RPBE single point in our DFT code, with a search for lower electronic states (160 atoms): 116 s on 16 vCPUs (Intel Xeon).", "HSE06-D3(BJ) single point in our DFT code, with a search for lower electronic states (160 atoms): 22 s on one H200.", "ωB97M-V single point in our DFT code, with a search for lower electronic states (160 atoms): 67 s on one H200.", "rev-vdW-DF2 single points on 4 structures in our DFT code, with a search for lower electronic states (164 atoms): 743 s on 16 vCPUs (Intel Xeon).", "RPBE single points on 4 structures in our DFT code, with a search for lower electronic states (164 atoms): 252 s on 16 vCPUs (AMD EPYC).", "HSE06-D3(BJ) single points on 4 structures in our DFT code, with a search for lower electronic states (164 atoms): 79 s on one H200.", "ωB97M-V single points on 4 structures in our DFT code, with a search for lower electronic states (164 atoms): 261 s on one H200.", "r²SCAN+rVV10 force constants by finite differences in our DFT code, 5 runs (160 to 164 atoms): 628 to 2,275 s each on 16 vCPUs (AMD EPYC, Intel Xeon).", "r²SCAN+rVV10 force constants by finite differences in our DFT code, 2 runs (2 to 4 atoms): 36 to 46 s each on 8 vCPUs (AMD EPYC, Intel Xeon).", "single points of a molecule or a capped cluster in HSE06-D3(BJ), ωB97M-V, r²SCAN+rVV10, in a triple-zeta basis, in our DFT code, 7 runs (2 to 18 atoms): 3 to 11 s each on 8 vCPUs (AMD EPYC, Intel Xeon).", "CCSD(T) of a molecule or a capped cluster in a triple-zeta basis, with MP2 in a quadruple-zeta one, in our DFT code, 7 runs (2 to 18 atoms): 3 to 87 s each on 8 vCPUs (AMD EPYC, Intel Xeon)."]}